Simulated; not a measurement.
{"formula": "InAsO3", "space_group": "R3m", "property": "Raman spectrum", "method": {"name": "harmonic modes at Γ, from force constants, Born charges and Raman tensors by perturbation theory in r²SCAN, with Placzek's formula for a powder's areas at 532 nm and 300 K, off resonance", "program": "The DFT code, with our own scripts for the modes, their symmetries and their areas", "known_error": "In our tests on 40 insulators, half of 110 measured Raman lines were met within 1.4%, and nine in ten within 7%; the line of largest area was the one that is measured strongest in 8 of 10 crystals (whose spectra we took from memory), and no efficiency was set against a measured one."}, "notes": ["Strongest means of largest area. Widths aren't calculated, and a narrow line may stand taller.", "Only a few kinds of bond are examined in naming a mode's motion, so it may also stretch others.", "Polar modes are given at their transverse frequencies, with only the Raman area that is scattered within about 15 cm⁻¹ of those. Their longitudinal and oblique waves scatter at other frequencies, and are left out of the lines, the total and the shares.", "Stability away from Γ wasn't calculated.", "The remaining notes are on the crystal's structure and ground state.", "The gap in r²SCAN is typically 20 to 30% too narrow, by our tests."], "caution": "Some of these results are doubtful; see the notes after them.", "values": {"lines_allowed_by_symmetry": 7, "strongest_line_cm-1": 515, "strongest_line_percent_of_area": 27, "strongest_line_efficiency_1e-9_per_cm_per_sr": 55, "total_efficiency_1e-9_per_cm_per_sr": 200, "lines": [{"frequency_cm-1": 169, "symmetry": "E", "area_percent_of_strongest": 64, "kinetic_energy_and_motion": "As 44%, In 42%"}, {"frequency_cm-1": 221, "symmetry": "A1", "area_percent_of_strongest": 65, "kinetic_energy_and_motion": "In 50%, As 38%"}, {"frequency_cm-1": 293, "symmetry": "E", "area_percent_of_strongest": 23, "kinetic_energy_and_motion": "O 88%"}, {"frequency_cm-1": 461, "symmetry": "E", "area_percent_of_strongest": 47, "kinetic_energy_and_motion": "O 86%; stretches In–O"}, {"frequency_cm-1": 515, "symmetry": "A1", "area_percent_of_strongest": 100, "kinetic_energy_and_motion": "O 72%, As 26%; bends AsO₃ groups"}, {"frequency_cm-1": 610, "symmetry": "E", "area_percent_of_strongest": 9, "kinetic_energy_and_motion": "O 91%; stretches As–O antisymmetrically"}, {"frequency_cm-1": 759, "symmetry": "A1", "area_percent_of_strongest": 58, "kinetic_energy_and_motion": "O 95%; stretches As–O symmetrically"}], "optical_modes_by_where_symmetry_allows_them": {"Raman and infrared": "3A1 + 4E", "neither Raman nor infrared": "A2"}, "mean_electronic_permittivity": 3.54}, "structure": {"cell": {"a": 5.813, "c": 7.986}, "sites": [["In", "3a", 0, 0, 0], ["As", "3a", 0, 0, 0.3554], ["O", "9b", 0.1885, 0.8115, 0.8898]], "relaxed_in": "r²SCAN", "starting_structure": "a calculated one from the Alexandria database"}, "ground_state": {"method": "r²SCAN", "program": "dft", "energy_above_hull_meV_per_atom": 39, "magnetic_order": "none"}, "notes_on_the_results": {"notes": ["The line at 221 cm⁻¹ is 65% as strong as the strongest, so the calculation's error could make them change places.", "In the vibration at 515 cm⁻¹, with the largest move of an atom taken as 0.1 Å, the first-order changes of length include +0.06 Å for As–O (1.80 Å long) and −0.10 to +0.07 Å for In–O (2.09 to 2.30 Å long, and changing most at 2.30)."]}, "run_times": {"this_property": ["r²SCAN DFPT Γ-point phonons, permittivity and Born charges with their ground state (5 atoms, 112 k-points, further k-points of its own for the field's response): 25 s on 4 vCPUs (Intel Xeon 6975P-C).", "r²SCAN DFPT Raman tensors and χ⁽²⁾ with their ground state (5 atoms, 4×4×4 k-mesh, 5×5×5 k-mesh for the density and further k-points of its own for the field's response): 15 s on 16 vCPUs (AMD EPYC).", "Together these used 5.7 vCPU-minutes."]}}